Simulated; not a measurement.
{"formula": "Zn2P2O7", "space_group": "P-1", "property": "orbital make-up of the electronic states", "method": {"name": "r²SCAN, with Löwdin's projections of the states", "program": "our DFT code", "known_error": "In our tests on 61 crystals, our DFT code and VASP agreed within 0.05 eV on a centre and 1 point on a share nine times in ten, but another choice of orbitals often changes a share by 10 to 60% of itself, and typically moves a centre by 0.1 eV, or by 0.3 for an early metal's d and 0.7 for a metal's p."}, "notes": ["Our DFT code projects the states on free atoms' orbitals, made orthogonal by Löwdin's method, and our own script averages over energy, so counts and shares are approximate.", "A shell's centre is the mean energy of the middle 80% of its filled states, over all its element's atoms, and its marks are the means around their 10% and 90% points. Its count includes its share of the bonds, so a formally empty shell has one too.", "In our tests against measurement (in arXiv:1505.05245 and arXiv:2007.11150), r²SCAN put the d states of Zn and Cd 1.6 to 3.2 eV too high.", "Energies are from the valence-band top, and states are counted down to −12 eV, or −17 for Zn 3d. A shell may have gaps between its marks, so its centre is a mean and needn't be a level. Weight in a distant band can pull a mark far out, and the centre too.", "The shares of the highest filled and the lowest empty state are means over any states that are degenerate with them. Those within 0.3 eV can differ, since a flatter band nearby can outweigh that state.", "The remaining notes are on the crystal's structure and ground state.", "The gap in r²SCAN is typically 20 to 30% too narrow, by our tests."], "caution": "Some of these results are doubtful; see the notes after them.", "values": {"filled_shells": {"Zn 3d": {"electrons_per_atom": 10.0, "centre_eV": -4.02, "lower_mark_eV": -5.5, "upper_mark_eV": -2.1}, "P 3p": {"electrons_per_atom": 1.1, "centre_eV": -5.84, "lower_mark_eV": -10.1, "upper_mark_eV": -2.4}, "O 2p": {"electrons_per_atom": 5.1, "centre_eV": -3.35, "lower_mark_eV": -7.3, "upper_mark_eV": -0.7}}, "shares_within_0.3_eV_of_the_valence_band_top_percent": {"O 2p": 82, "Zn 3d": 16, "the rest": 2}, "shares_within_0.3_eV_of_the_conduction_band_bottom_percent": {"O 2p": 3, "the rest": 97}, "shares_of_the_highest_filled_state_percent": {"O 2p": 81, "Zn 3d": 18, "the rest": 1}, "shares_of_the_lowest_empty_state_percent": {"O 2p": 1, "the rest": 99}}, "structure": {"cell": {"a": 4.561, "b": 5.083, "c": 5.598, "alpha": 101.76, "beta": 100.49, "gamma": 100.63}, "sites": [["Zn", "2i", 0.4721, 0.3421, 0.7135], ["P", "2i", 0.0904, 0.7914, 0.7905], ["O", "1a", 0, 0, 0], ["O", "2i", 0.2148, 0.3868, 0.3752], ["O", "2i", 0.2735, 0.617, 0.9221], ["O", "2i", 0.2755, 0.9559, 0.6505]], "relaxed_in": "r²SCAN", "starting_structure": "a calculated one from the Open Quantum Materials Database"}, "ground_state": {"method": "r²SCAN", "program": "our DFT code", "energy_above_hull_meV_per_atom": 8, "magnetic_order": "none"}, "notes_on_the_results": {"notes": ["What a shell has below the lowest energy that is counted, as in the 2s bands of N, O and F, is left out, so its count can be short. That limit may run through a band here, so the marks and centres of P 3p may depend on it.", "The rest of the states lies in shells that aren't named, such as most elements' outer s, or in no orbital, as between the atoms. At the conduction-band bottom it is so large that the named shells are a poor description. Most metals' empty p shells aren't projected on, so their neighbours' counts and shares take in part of that weight.", "The remaining notes are on the crystal's structure and ground state.", "The crystal's relaxation began in space group P1 with 11 atoms in the primitive cell, and ended within 0.03 Å of the higher symmetry of space group P-1.", "The crystal lies 8 meV per atom above another structure of this formula, one from the Materials Project in space group Pbcm."]}, "run_times": {"this_property": ["Our DFT code, r²SCAN single point with density of states (11 atoms, 150 k-points, 1,716-point k-mesh for the density of states): 42 s on 16 vCPUs (AMD EPYC)."]}}